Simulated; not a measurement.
{"formula": "MgHfRhIn", "space_group": "P4mm", "property": "magnetic moments under pressure", "method": {"name": "r²SCAN, from cells of slightly less and more volume with the shape and atoms relaxed, at 0 K", "program": "dft", "known_error": "In our tests of r²SCAN on three strongly magnetic metals, the net moment's fall with pressure was within 12% of the measured one in two of them, but three times too small in YFe₂, and in 29 crystals whose d ln m/d ln V was 1 or more, another meta-GGA found no magnetic order in half, and typically differed by a factor of two in the rest."}, "notes": ["The values leave out spin–orbit coupling."], "caution": "Some of these results are doubtful; see the notes after them.", "structure": {"cell": {"a": 3.168, "c": 7.517}, "sites": [["Mg", "1a", 0, 0, 0], ["Hf", "1a", 0, 0, 0.4238], ["Rh", "1b", 0.5, 0.5, 0.2152], ["In", "1b", 0.5, 0.5, 0.7149]], "relaxed_in": "r²SCAN", "starting_structure": "a calculated one from the Alexandria database"}, "values": {"log_moment_slope_with_log_volume": null, "hydrostatic_bulk_modulus_GPa": 81.2}, "ground_state": {"method": "r²SCAN", "program": "dft", "energy_above_hull_meV_per_atom": 45, "magnetic_order": "ferromagnetic", "kind_of_order_is_decided_in_this_method": false}, "notes_on_the_results": {"notes": ["With 2% less and more volume (steps of 0.02 in ln V), and the shape and atoms relaxed, in the same magnetic order, the pressure changes by +1.66 and −1.59 GPa, which is a bulk modulus of 81.2 GPa. Each 1% of volume changes a by 0.18% and c by 0.64%.", "The integral of the spin density's size, which is 0.06 μB per atom, changes by −24.52% when squeezed and by +8.52% when stretched. Those make no single slope, as where the spin state changes. The squeezed side alone gives a d ln m/d ln V of 12.26 and the stretched side 4.26, and neither counts as a result.", "The remaining notes are on the crystal's structure and ground state.", "The magnetic order is undecided, since the lowest states are too close to rank with confidence. DFT often gives a metal weak moments that the real one lacks, so this one's may not be real."]}, "run_times": {"this_property": ["r²SCAN relaxation in a fixed cell, 5 runs (4 atoms, 2,700 k-points, spin-polarised): from 19 s (1 step) to 44 s (4 steps) on 16 vCPUs (AMD EPYC), summing to 2.6 min."]}}